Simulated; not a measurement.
{"formula": "FeC2O4·2H2O", "space_group": "C2/c", "property": "electronic permittivity and Born charges", "method": {"name": "HSE06 perturbation theory, with the ions held, on the structure from r²SCAN+U+rVV10 (U = 2.5 eV on Fe), in its magnetic order and averaged over that order's domains", "program": "dft", "known_error": "In our tests of HSE06 on 15 magnetic insulators, beside four in which it gave no value or didn't finish, the electronic permittivity was typically 6% from the measured one, and no crystal's mean error was much over 10%, except in two compounds of Eu, whose values were 20 and 51% too high, but no tested crystal was molecular or hydrogen-bonded or was made of layers or chains."}, "notes": ["The indices and the reflectance, at normal incidence, hold well below the gap and above the vibrations, and the polarisability is by Clausius and Mossotti's relation. A single permittivity is a mean over directions, and the single index and the reflectance follow from the mean electronic permittivity. The principal indices are listed lowest first, and the birefringence is their spread.", "Tensors have x along a and y in the plane of a and b, and a Born tensor is that of the atom at its site's listed position, with a row for each direction of the field. An element's sites are numbered in the structure's order.", "The structure's stability wasn't tested in HSE06.", "The remaining notes are on the crystal's structure and ground state.", "In our tests on oxides, the gap in r²SCAN with a U missed measured ones by 0.5 eV on average, and was about as often too wide as too narrow.", "r²SCAN+U+rVV10 can choose the wrong magnetic order, or give one to a crystal that really has none."], "caution": "The crystal's structure or ground state is in some doubt; see the notes after the results.", "structure": {"cell": {"a": 11.07, "b": 5.585, "c": 9.292, "beta": 124.43}, "sites": [["Fe", "4e", 0, 0.0603, 0.25], ["H", "8f", 0.1696, 0.157, 0.1433], ["H", "8f", 0.2287, 0.3835, 0.6499], ["C", "8f", 0.0517, 0.4384, 0.8512], ["O", "8f", 0.0891, 0.3617, 0.4262], ["O", "8f", 0.0901, 0.2381, 0.9247], ["O", "8f", 0.1844, 0.0583, 0.2395]], "relaxed_in": "r²SCAN+U+rVV10 (U = 2.5 eV on Fe)", "starting_structure": "a measured one from the Crystallography Open Database"}, "values": {"electronic_permittivity": 2.55, "refractive_index": 1.6, "principal_refractive_indices": [1.465, 1.607, 1.706], "birefringence": 0.241, "reflectance_below_the_gap": 0.053, "electronic_polarisability_Å3_per_formula_unit": 9.62, "electronic_permittivity_tensor": [[2.15, 0, 0.02], [0, 2.91, 0], [0.02, 0, 2.58]], "born_charges_e": [{"site": "Fe", "mean": 2.26, "tensor": [[2.26, 0, -0.02], [0, 3.02, 0], [0.01, 0, 1.49]]}, {"site": "H1", "mean": 0.65, "tensor": [[0.4, 0.05, -0.2], [0.02, 0.52, -0.36], [-0.2, -0.3, 1.05]]}, {"site": "H2", "mean": 0.64, "tensor": [[0.42, -0.01, 0.27], [-0.09, 0.33, -0.14], [0.26, 0.07, 1.17]]}, {"site": "C", "mean": 1.55, "tensor": [[0.46, 0.06, 0.04], [-0.04, 3.03, 0.04], [0.02, 0.01, 1.17]]}, {"site": "O1", "mean": -1.4, "tensor": [[-0.59, 0.02, -0.13], [0.04, -2.21, 0.51], [-0.09, 0.08, -1.39]]}, {"site": "O2", "mean": -1.4, "tensor": [[-0.56, -0.03, 0.05], [0.06, -2.3, 0.58], [0.02, 0.18, -1.33]]}, {"site": "O3", "mean": -1.18, "tensor": [[-1.25, 0.03, -0.02], [0.06, -0.88, 0.23], [-0.02, 0.12, -1.41]]}]}, "ground_state": {"method": "r²SCAN+U+rVV10", "program": "dft", "energy_above_hull_meV_per_atom": 40, "magnetic_order": "antiferromagnetic"}, "notes_on_the_results": {"notes": ["The remaining notes are on the crystal's structure and ground state.", "Its volume ends 9% smaller and its cell's a ends 8% shorter than in the measured structure from which it began. The calculation leaves out thermal and zero-point expansion."]}, "run_times": {"this_property": ["HSE06 single point (52 atoms, 12 k-points, spin-polarised): 24 min on 16 vCPUs (AMD EPYC).", "HSE06 DFPT permittivity and Born charges with their ground state (52 atoms, 12 k-points, further k-points of its own for the field's response, spin-polarised): 11 min on 32 vCPUs (AMD EPYC).", "Together these used 12 vCPU-hours."]}}